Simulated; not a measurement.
{"formula": "Ba3Cu2Al9", "space_group": "Immm", "property": "electric field gradients and quadrupole couplings", "method": {"name": "r²SCAN", "program": "dft", "known_error": "In our tests on 74 crystals, 83 quadrupole couplings of various elements lay typically 10% from the measured ones, and within 25% four times in five, though small ones can be far off."}, "notes": ["The gradients are for atoms at rest. Vzz is the tensor's principal value of largest size. A coupling is the size of eQVzz/h, for the isotope's tabulated quadrupole moment Q (Stone, IAEA, INDC(NDS)-0833, 2021). A site's number counts its element's sites in the structure's order."], "caution": "Some of these results are doubtful; see the notes after them.", "values": {"sites": {"Ba1": {"Vzz_1e21_V_per_m2": 10.1, "asymmetry": 0.74, "isotope": "137Ba", "quadrupole_coupling_size_MHz": 57.8, "highest_NQR_line_MHz": 31.4}, "Ba2": {"Vzz_1e21_V_per_m2": 10.4, "asymmetry": 0.23, "isotope": "137Ba", "quadrupole_coupling_size_MHz": 59.4, "highest_NQR_line_MHz": 30.0}, "Cu": {"Vzz_1e21_V_per_m2": 0.32, "asymmetry": 0.71, "Vzz_axis": "along b", "isotope": "63Cu", "quadrupole_coupling_size_MHz": 1.73, "highest_NQR_line_MHz": 0.932}, "Al1": {"Vzz_1e21_V_per_m2": -3.2, "asymmetry": 0.65, "isotope": "27Al", "quadrupole_coupling_size_MHz": 11.3, "highest_NQR_line_MHz": 3.18}, "Al2": {"Vzz_1e21_V_per_m2": 1.43, "asymmetry": 0.83, "isotope": "27Al", "quadrupole_coupling_size_MHz": 5.05, "highest_NQR_line_MHz": 1.37}, "Al3": {"Vzz_1e21_V_per_m2": -1.83, "asymmetry": 0.21, "isotope": "27Al", "quadrupole_coupling_size_MHz": 6.49, "highest_NQR_line_MHz": 1.93}}}, "structure": {"cell": {"a": 4.318, "b": 12.032, "c": 12.625}, "sites": [["Ba", "2a", 0, 0, 0], ["Ba", "4i", 0, 0, 0.2916], ["Cu", "4h", 0, 0.2131, 0.5], ["Al", "2d", 0.5, 0, 0.5], ["Al", "8l", 0, 0.303, 0.1061], ["Al", "8l", 0, 0.3052, 0.3193]], "relaxed_in": "r²SCAN", "starting_structure": "a guess, made by putting other elements into a known structure and scaling its cell"}, "ground_state": {"method": "r²SCAN", "program": "dft", "energy_above_hull_meV_per_atom": 96, "magnetic_order": "none"}, "notes_on_the_results": {"notes": ["At Cu, a coarser mesh of k-points changes the gradient by 19%.", "By Löwdin's projections, Cu's d orbitals hold 9.71 electrons, and dxy + dx²−y² − (dxz + dyz)/2 − dz² is −0.10, with z along the axis of Vzz. These counts move charge from anions to cations, so they compare only between sites with like neighbours, and to about 0.03 electron. A positive imbalance makes Vzz more positive, but uneven p orbitals, which aren't counted, often outweigh it.", "At Ba1, Ba2, Al1, Al2 and Al3, a coarser mesh of k-points may change the gradient by up to a quarter, or by 0.04 × 10²¹ V/m² where it is small.", "Where the asymmetry is near 1, Vzz's sign and axis say little.", "The remaining notes are on the crystal's structure and ground state.", "The crystal's relaxation moved far from the starting structure."]}, "run_times": {"this_property": ["r²SCAN single point with electric field gradients, 2 runs (14 atoms): 8 s (288 k-points) and 12 s (576 k-points) on 16 vCPUs (AMD EPYC).", "r²SCAN single point (14 atoms, 288 k-points): 13 s on 16 vCPUs (AMD EPYC).", "Together these used 8.8 vCPU-minutes."]}}